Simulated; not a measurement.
{"material": "amorphous Hf₀.₉P₀.₁O₂.₀₅ on 3C-SiC", "family": "amorphous insulators on silicon, germanium and other cubic channels", "design": {"channel": "3C-SiC", "host": "Hf", "guest": "P", "share": 0.1, "nitrogen": 0}, "what": "one periodic stack of amorphous Hf₀.₉P₀.₁O₂.₀₅ and 3C-SiC(001), with two interfaces", "formula": "Hf23C60O71P2Si70", "method": "A stack is periodic, with two abrupt interfaces on 3C-SiC(001), and has no native oxide, interlayer, hydrogen or fixed charge. Both of the channel's faces end in Si. The insulator has just enough extra anions to take the electrons of the faces' cut bonds. The insulator was melted and quenched between the faces by the learned potential PET-MAD, with every mass set to 25 u, under restraints that keep the channel whole, its back bonds free of anions, the anions apart and the film unpolarised. Then r²SCAN relaxed it for up to about eight steps at one k-point, with the channel's inner planes held, and lined up the two sides by the potentials at their atoms. The insulator's edges are medians over 6 cells of the glass alone, which PET-MAD quenched and r²SCAN relaxed. They are from PBE0 with 1/ε∞ of exact exchange, in one snapshot of PET-MAD's zero-point and 300 K vibrations. The channel's edges are HSE06's at r²SCAN's lattice, with the valence edge raised as spin–orbit coupling raises r²SCAN's. The code is our DFT code, but for the channel's lattice and spin–orbit shift and the glass's ε∞, which are VASP's.", "check_against_measurements": {"summary": "This method failed its check, against internal photoemission from one group on 12 channels and photoemission from seven groups on silicon. Between channels, a change in the insulator's conduction edge over the channel's valence edge was 0.68 eV off (root mean square), where 0.5 was allowed and predicting no change gives 0.70. A change of insulator was 0.69 eV off for electrons, against 0.64, and 0.87 for holes, against 0.92. Without silica, both were about twice as far off as predicting no change. Against internal photoemission, the conduction edges of insulators other than silica lay 0.5 eV too low on silicon, on average, and 0.5 eV too high on germanium. Barriers for holes were 0.7 eV too high on average, and Al₂O₃'s and HfO₂'s on silicon 0.9 to 2.3 eV too high. Nine of the alloy channels weren't compared, SiGe among them. The channel's gap, which the barrier for electrons subtracts, is unchecked, as are the density, the permittivity and the bonds.", "properties": {}}, "caveats": ["The potential feels no long-range field, and it sets where the ions near the interface end up, and so the interface's dipole. Melting eight pairs again in r²SCAN moved their mean barriers by up to 0.7 eV, and the standard errors leave that out.", "A stack has a gap if r²SCAN gives it over 0.3 eV at its one k-point. The others are averaged in, and the mean is unsound if they are the majority.", "By our own rule, a cell is partly crystallised if its cations' strongest Bragg peak is over half a perfect crystal's. Glassy ones have 0.15 to 0.4 of it, and some lie between.", "The hybrid's gaps of these glasses can miss those of real films by about 2 eV either way. Silica's is 9.9 eV against a measured 8.9 (Afanas'ev and Stesmans, 2000)."], "this_stack": {"electron_barrier_ev": 2.242, "hole_barrier_ev": 1.934, "r2scan_gap_at_one_k_point_ev": 2.639}, "mean_of_all_stacks": {"electron_barrier_ev": 2.408, "hole_barrier_ev": 1.769, "percent_with_a_gap": 100.0}, "partly_crystallised": false, "strongest_bragg_peak_of_the_cations": 0.332, "mean_atom_of_the_channel_faces": {"bonds_to_insulator_anions": 2.0, "bonds_to_insulator_cations": 0.0, "bonds_along_the_face": 0.0, "share_with_under_four_bonds": 0.0}, "largest_force_left_ev_angstrom": 0.062, "quench_ps": 13.8, "structure_from_learned_potential": {"lattice_angstrom": [[8.708, 4.354, 0.0], [-4.354, 8.708, 0.0], [0.0, 0.0, 28.866]], "sites_fractional": [["Si", 0.0284, 0.0039, 0.4611], ["Si", 0.3145, 0.103, 0.45], ["Si", 0.1803, 0.3766, 0.4592], ["Si", 0.5254, 0.5156, 0.4524], ["Si", 0.3823, 0.792, 0.4491], ["Si", 0.6611, 0.8949, 0.4558], ["Si", 0.5981, 0.2001, 0.4502], ["Si", 0.8833, 0.2928, 0.45], ["Si", 0.8101, 0.6049, 0.4506], ["Si", 0.0979, 0.6972, 0.4526], ["C", 0.2498, 0.2511, 0.4154], ["C", 0.3483, 0.9492, 0.4133], ["C", 0.4503, 0.6487, 0.413], ["C", 0.5504, 0.3549, 0.4156], ["C", 0.6442, 0.0467, 0.4149], ["C", 0.7473, 0.7568, 0.417], ["C", 0.8506, 0.4493, 0.4141], ["C", 0.9496, 0.1415, 0.4178], ["C", 0.0506, 0.8527, 0.4178], ["C", 0.1508, 0.5401, 0.4195], ["Si", 0.0986, 0.1981, 0.3777], ["Si", 0.1974, 0.9006, 0.377], ["Si", 0.2995, 0.5945, 0.3781], ["Si", 0.3994, 0.3039, 0.3777], ["Si", 0.498, 0.9988, 0.376], ["Si", 0.6001, 0.7018, 0.3766], ["Si", 0.6998, 0.4006, 0.3764], ["Si", 0.7993, 0.0942, 0.3784], ["Si", 0.899, 0.8052, 0.379], ["Si", 0.0018, 0.4975, 0.3776], ["C", 0.15, 0.05, 0.3394], ["C", 0.45, 0.15, 0.3394], ["C", 0.35, 0.45, 0.3394], ["C", 0.65, 0.55, 0.3394], ["C", 0.55, 0.85, 0.3394], ["C", 0.85, 0.95, 0.3394], ["C", 0.75, 0.25, 0.3394], ["C", 0.05, 0.35, 0.3394], ["C", 0.95, 0.65, 0.3394], ["C", 0.25, 0.75, 0.3394], ["Si", 0.0, 0.0, 0.3017], ["Si", 0.3, 0.1, 0.3017], ["Si", 0.2, 0.4, 0.3017], ["Si", 0.5, 0.5, 0.3017], ["Si", 0.4, 0.8, 0.3017], ["Si", 0.7, 0.9, 0.3017], ["Si", 0.6, 0.2, 0.3017], ["Si", 0.9, 0.3, 0.3017], ["Si", 0.8, 0.6, 0.3017], ["Si", 0.1, 0.7, 0.3017], ["C", 0.25, 0.25, 0.264], ["C", 0.35, 0.95, 0.264], ["C", 0.45, 0.65, 0.264], ["C", 0.55, 0.35, 0.264], ["C", 0.65, 0.05, 0.264], ["C", 0.75, 0.75, 0.264], ["C", 0.85, 0.45, 0.264], ["C", 0.95, 0.15, 0.264], ["C", 0.05, 0.85, 0.264], ["C", 0.15, 0.55, 0.264], ["Si", 0.1, 0.2, 0.2263], ["Si", 0.2, 0.9, 0.2263], ["Si", 0.3, 0.6, 0.2263], ["Si", 0.4, 0.3, 0.2263], ["Si", 0.5, 1.0, 0.2263], ["Si", 0.6, 0.7, 0.2263], ["Si", 0.7, 0.4, 0.2263], ["Si", 0.8, 0.1, 0.2263], ["Si", 0.9, 0.8, 0.2263], ["Si", 1.0, 0.5, 0.2263], ["C", 0.15, 0.05, 0.1885], ["C", 0.45, 0.15, 0.1885], ["C", 0.35, 0.45, 0.1885], ["C", 0.65, 0.55, 0.1885], ["C", 0.55, 0.85, 0.1885], ["C", 0.85, 0.95, 0.1885], ["C", 0.75, 0.25, 0.1885], ["C", 0.05, 0.35, 0.1885], ["C", 0.95, 0.65, 0.1885], ["C", 0.25, 0.75, 0.1885], ["Si", 0.0, 0.0, 0.1508], ["Si", 0.3, 0.1, 0.1508], ["Si", 0.2, 0.4, 0.1508], ["Si", 0.5, 0.5, 0.1508], ["Si", 0.4, 0.8, 0.1508], ["Si", 0.7, 0.9, 0.1508], ["Si", 0.6, 0.2, 0.1508], ["Si", 0.9, 0.3, 0.1508], ["Si", 0.8, 0.6, 0.1508], ["Si", 0.1, 0.7, 0.1508], ["C", 0.25, 0.25, 0.1131], ["C", 0.35, 0.95, 0.1131], ["C", 0.45, 0.65, 0.1131], ["C", 0.55, 0.35, 0.1131], ["C", 0.65, 0.05, 0.1131], ["C", 0.75, 0.75, 0.1131], ["C", 0.85, 0.45, 0.1131], ["C", 0.95, 0.15, 0.1131], ["C", 0.05, 0.85, 0.1131], ["C", 0.15, 0.55, 0.1131], ["Si", 0.1022, 0.2, 0.0761], ["Si", 0.1987, 0.9003, 0.0773], ["Si", 0.2951, 0.5987, 0.0743], ["Si", 0.3965, 0.3022, 0.0757], ["Si", 0.501, 0.0012, 0.077], ["Si", 0.6027, 0.7025, 0.075], ["Si", 0.6998, 0.403, 0.077], ["Si", 0.7968, 0.1007, 0.0759], ["Si", 0.893, 0.8001, 0.0727], ["Si", 0.0019, 0.5008, 0.0728], ["C", 0.1493, 0.0476, 0.0396], ["C", 0.451, 0.1516, 0.0404], ["C", 0.3418, 0.4477, 0.0343], ["C", 0.6498, 0.5496, 0.0381], ["C", 0.5499, 0.8549, 0.0378], ["C", 0.8385, 0.9539, 0.0345], ["C", 0.7487, 0.2542, 0.0402], ["C", 0.0576, 0.3462, 0.0361], ["C", 0.9422, 0.6507, 0.0317], ["C", 0.2444, 0.7541, 0.0392], ["Si", 0.9955, 0.0099, 0.0023], ["Si", 0.3068, 0.0833, 0.005], ["Si", 0.205, 0.3658, 0.9914], ["Si", 0.4962, 0.5068, 0.0029], ["Si", 0.3981, 0.7974, 0.0043], ["Si", 0.6757, 0.9343, 0.9948], ["Si", 0.5939, 0.222, 0.0042], ["Si", 0.9031, 0.2902, 0.0044], ["Si", 0.7928, 0.5666, 0.9936], ["Si", 0.0917, 0.7294, 0.9994], ["Hf", 0.718, 0.6528, 0.6439], ["O", 0.5393, 0.747, 0.6656], ["O", 0.1005, 0.0792, 0.8988], ["O", 0.662, 0.0924, 0.5989], ["O", 0.4445, 0.6532, 0.9771], ["Hf", 0.0667, 0.1427, 0.764], ["O", 0.8892, 0.286, 0.8694], ["O", 0.8824, 0.2106, 0.563], ["Hf", 0.6143, 0.5237, 0.8903], ["Hf", 0.8119, 0.9952, 0.5608], ["O", 0.0002, 0.3631, 0.6273], ["P", 0.8629, 0.0323, 0.6712], ["Hf", 0.1808, 0.2988, 0.6582], ["O", 0.8978, 0.4813, 0.7736], ["O", 0.5166, 0.8342, 0.4784], ["O", 0.5484, 0.3643, 0.9741], ["O", 0.951, 0.6528, 0.4791], ["O", 0.0197, 0.3311, 0.482], ["O", 0.1805, 0.0609, 0.4803], ["O", 0.3863, 0.3116, 0.7001], ["Hf", 0.5124, 0.1671, 0.8251], ["O", 0.8819, 0.184, 0.781], ["O", 0.8616, 0.4225, 0.974], ["O", 0.6277, 0.6146, 0.7629], ["Hf", 0.0197, 0.5761, 0.6112], ["Hf", 0.3326, 0.6916, 0.6516], ["O", 0.4044, 0.5931, 0.5981], ["O", 0.9278, 0.9708, 0.625], ["O", 0.1607, 0.9495, 0.7893], ["O", 0.3331, 0.8096, 0.8906], ["P", 0.3908, 0.1564, 0.7137], ["O", 0.2233, 0.8343, 0.6966], ["O", 0.6477, 0.8619, 0.9452], ["O", 0.1534, 0.6448, 0.9581], ["Hf", 0.1963, 0.9523, 0.8603], ["O", 0.7167, 0.9521, 0.5038], ["O", 0.2429, 0.1118, 0.6972], ["Hf", 0.1508, 0.9508, 0.6422], ["Hf", 0.0227, 0.5238, 0.7218], ["O", 0.2421, 0.7478, 0.4788], ["O", 0.9025, 0.6344, 0.6768], ["Hf", 0.9578, 0.6389, 0.8246], ["O", 0.4565, 0.1514, 0.4783], ["O", 0.3583, 0.9062, 0.6242], ["O", 0.6085, 0.3185, 0.8613], ["Hf", 0.5175, 0.9003, 0.8925], ["O", 0.0735, 0.4976, 0.5532], ["O", 0.4107, 0.5253, 0.8886], ["O", 0.7097, 0.824, 0.5987], ["O", 0.1535, 0.2184, 0.8199], ["O", 0.358, 0.943, 0.9752], ["O", 0.3959, 0.1362, 0.7659], ["O", 0.4221, 0.5092, 0.4945], ["O", 0.138, 0.1376, 0.6128], ["Hf", 0.2665, 0.7815, 0.7589], ["O", 0.0959, 0.76, 0.8615], ["O", 0.7838, 0.5365, 0.8495], ["O", 0.9681, 0.9768, 0.5123], ["O", 0.4419, 0.8376, 0.7837], ["O", 0.9936, 0.0195, 0.7021], ["Hf", 0.758, 0.3074, 0.6091], ["Hf", 0.533, 0.4738, 0.7276], ["O", 0.2476, 0.3349, 0.51], ["O", 0.6369, 0.0905, 0.9732], ["O", 0.7407, 0.2484, 0.4777], ["Hf", 0.7868, 0.3437, 0.8129], ["O", 0.8097, 0.5287, 0.598], ["O", 0.2691, 0.3434, 0.5977], ["O", 0.0964, 0.4937, 0.8572], ["Hf", 0.4124, 0.4319, 0.5581], ["Hf", 0.0843, 0.2957, 0.5581], ["O", 0.1645, 0.405, 0.9379], ["O", 0.7111, 0.6018, 0.9461], ["O", 0.0857, 0.3234, 0.7229], ["O", 0.5988, 0.321, 0.7733], ["O", 0.1288, 0.7581, 0.6155], ["O", 0.1072, 0.6447, 0.7691], ["O", 0.8202, 0.1829, 0.6664], ["O", 0.1671, 0.5288, 0.6639], ["O", 0.5869, 0.3519, 0.5764], ["Hf", 0.6407, 0.7848, 0.7981], ["O", 0.5011, 0.0797, 0.6882], ["O", 0.6196, 0.9963, 0.8365], ["O", 0.5917, 0.7267, 0.8623], ["O", 0.6729, 0.5563, 0.4785], ["O", 0.9489, 0.1522, 0.9752], ["Hf", 0.225, 0.6066, 0.8963], ["O", 0.3673, 0.6078, 0.7204], ["O", 0.7423, 0.9408, 0.685], ["Hf", 0.0805, 0.2816, 0.8811], ["O", 0.0408, 0.8732, 0.9738], ["O", 0.6462, 0.4686, 0.6707], ["O", 0.2678, 0.2151, 0.9746], ["O", 0.3859, 0.067, 0.8691], ["Hf", 0.5636, 0.9423, 0.6364], ["O", 0.8436, 0.7912, 0.8018]]}, "structure_after_r2scan": {"lattice_angstrom": [[8.708, 4.354, 0.0], [-4.354, 8.708, 0.0], [0.0, 0.0, 28.866]], "sites_fractional": [["Si", 0.0329, 0.0016, 0.4591], ["Si", 0.3167, 0.1046, 0.4493], ["Si", 0.1848, 0.3769, 0.4572], ["Si", 0.5276, 0.5166, 0.4521], ["Si", 0.3867, 0.7936, 0.4491], ["Si", 0.6665, 0.8978, 0.4563], ["Si", 0.6014, 0.2004, 0.4498], ["Si", 0.888, 0.2937, 0.4499], ["Si", 0.813, 0.6052, 0.4499], ["Si", 0.1015, 0.6971, 0.4519], ["C", 0.2518, 0.2506, 0.414], ["C", 0.3505, 0.9496, 0.4132], ["C", 0.4522, 0.6495, 0.413], ["C", 0.5516, 0.3555, 0.4156], ["C", 0.6469, 0.0473, 0.4146], ["C", 0.75, 0.7579, 0.417], ["C", 0.8528, 0.4493, 0.4138], ["C", 0.9519, 0.1415, 0.4176], ["C", 0.0536, 0.8517, 0.4167], ["C", 0.1538, 0.5402, 0.4188], ["Si", 0.1, 0.198, 0.3775], ["Si", 0.1998, 0.9008, 0.3769], ["Si", 0.3013, 0.5953, 0.378], ["Si", 0.4009, 0.304, 0.3773], ["Si", 0.4998, 0.9991, 0.3762], ["Si", 0.6017, 0.7028, 0.3769], ["Si", 0.7011, 0.4011, 0.3766], ["Si", 0.8008, 0.0948, 0.3783], ["Si", 0.9006, 0.8052, 0.3788], ["Si", 0.0033, 0.4978, 0.3775], ["C", 0.15, 0.05, 0.3394], ["C", 0.45, 0.15, 0.3394], ["C", 0.35, 0.45, 0.3394], ["C", 0.65, 0.55, 0.3394], ["C", 0.55, 0.85, 0.3394], ["C", 0.85, 0.95, 0.3394], ["C", 0.75, 0.25, 0.3394], ["C", 0.05, 0.35, 0.3394], ["C", 0.95, 0.65, 0.3394], ["C", 0.25, 0.75, 0.3394], ["Si", 0.0, 0.0, 0.3017], ["Si", 0.3, 0.1, 0.3017], ["Si", 0.2, 0.4, 0.3017], ["Si", 0.5, 0.5, 0.3017], ["Si", 0.4, 0.8, 0.3017], ["Si", 0.7, 0.9, 0.3017], ["Si", 0.6, 0.2, 0.3017], ["Si", 0.9, 0.3, 0.3017], ["Si", 0.8, 0.6, 0.3017], ["Si", 0.1, 0.7, 0.3017], ["C", 0.25, 0.25, 0.264], ["C", 0.35, 0.95, 0.264], ["C", 0.45, 0.65, 0.264], ["C", 0.55, 0.35, 0.264], ["C", 0.65, 0.05, 0.264], ["C", 0.75, 0.75, 0.264], ["C", 0.85, 0.45, 0.264], ["C", 0.95, 0.15, 0.264], ["C", 0.05, 0.85, 0.264], ["C", 0.15, 0.55, 0.264], ["Si", 0.1, 0.2, 0.2263], ["Si", 0.2, 0.9, 0.2263], ["Si", 0.3, 0.6, 0.2263], ["Si", 0.4, 0.3, 0.2263], ["Si", 0.5, 1.0, 0.2263], ["Si", 0.6, 0.7, 0.2263], ["Si", 0.7, 0.4, 0.2263], ["Si", 0.8, 0.1, 0.2263], ["Si", 0.9, 0.8, 0.2263], ["Si", 1.0, 0.5, 0.2263], ["C", 0.15, 0.05, 0.1885], ["C", 0.45, 0.15, 0.1885], ["C", 0.35, 0.45, 0.1885], ["C", 0.65, 0.55, 0.1885], ["C", 0.55, 0.85, 0.1885], ["C", 0.85, 0.95, 0.1885], ["C", 0.75, 0.25, 0.1885], ["C", 0.05, 0.35, 0.1885], ["C", 0.95, 0.65, 0.1885], ["C", 0.25, 0.75, 0.1885], ["Si", 0.0, 0.0, 0.1508], ["Si", 0.3, 0.1, 0.1508], ["Si", 0.2, 0.4, 0.1508], ["Si", 0.5, 0.5, 0.1508], ["Si", 0.4, 0.8, 0.1508], ["Si", 0.7, 0.9, 0.1508], ["Si", 0.6, 0.2, 0.1508], ["Si", 0.9, 0.3, 0.1508], ["Si", 0.8, 0.6, 0.1508], ["Si", 0.1, 0.7, 0.1508], ["C", 0.25, 0.25, 0.1131], ["C", 0.35, 0.95, 0.1131], ["C", 0.45, 0.65, 0.1131], ["C", 0.55, 0.35, 0.1131], ["C", 0.65, 0.05, 0.1131], ["C", 0.75, 0.75, 0.1131], ["C", 0.85, 0.45, 0.1131], ["C", 0.95, 0.15, 0.1131], ["C", 0.05, 0.85, 0.1131], ["C", 0.15, 0.55, 0.1131], ["Si", 0.1026, 0.2001, 0.076], ["Si", 0.1986, 0.8991, 0.077], ["Si", 0.2958, 0.5989, 0.0743], ["Si", 0.3975, 0.301, 0.0759], ["Si", 0.5013, 0.0004, 0.0765], ["Si", 0.6031, 0.702, 0.0746], ["Si", 0.7003, 0.4025, 0.0766], ["Si", 0.7969, 0.1008, 0.0759], ["Si", 0.8945, 0.8, 0.0726], ["Si", 0.0025, 0.5006, 0.0726], ["C", 0.1488, 0.0472, 0.0401], ["C", 0.4506, 0.1509, 0.0402], ["C", 0.3448, 0.4474, 0.0351], ["C", 0.6515, 0.5496, 0.0375], ["C", 0.5511, 0.8536, 0.0369], ["C", 0.8394, 0.9545, 0.0351], ["C", 0.7495, 0.2535, 0.0399], ["C", 0.0589, 0.3467, 0.0357], ["C", 0.9449, 0.6505, 0.031], ["C", 0.2446, 0.7525, 0.0385], ["Si", 0.9956, 0.0102, 0.0028], ["Si", 0.3051, 0.0829, 0.0052], ["Si", 0.2122, 0.3679, 0.993], ["Si", 0.498, 0.5048, 0.0025], ["Si", 0.3977, 0.7973, 0.0035], ["Si", 0.6808, 0.9334, 0.9953], ["Si", 0.5942, 0.2193, 0.0041], ["Si", 0.9043, 0.2895, 0.004], ["Si", 0.797, 0.5674, 0.9941], ["Si", 0.0936, 0.7297, 0.9975], ["Hf", 0.7551, 0.6535, 0.6436], ["O", 0.5775, 0.7503, 0.6658], ["O", 0.14, 0.0793, 0.897], ["O", 0.6915, 0.0965, 0.5995], ["O", 0.443, 0.6503, 0.9761], ["Hf", 0.1108, 0.1466, 0.7635], ["O", 0.9341, 0.2851, 0.8691], ["O", 0.911, 0.2122, 0.5616], ["Hf", 0.6491, 0.5278, 0.8869], ["Hf", 0.833, 0.9935, 0.5593], ["O", 0.0358, 0.3659, 0.6257], ["P", 0.9027, 0.0344, 0.6695], ["Hf", 0.2176, 0.3001, 0.656], ["O", 0.9395, 0.4791, 0.7731], ["O", 0.5216, 0.8361, 0.4782], ["O", 0.5488, 0.3611, 0.9745], ["O", 0.9547, 0.6519, 0.4779], ["O", 0.0259, 0.3342, 0.4811], ["O", 0.1821, 0.063, 0.4794], ["O", 0.4271, 0.3158, 0.6972], ["Hf", 0.5516, 0.1718, 0.8233], ["O", 0.9253, 0.184, 0.78], ["O", 0.8631, 0.4221, 0.9737], ["O", 0.6719, 0.6229, 0.7588], ["Hf", 0.0559, 0.5791, 0.6103], ["Hf", 0.3701, 0.694, 0.6525], ["O", 0.4459, 0.5952, 0.5994], ["O", 0.9632, 0.974, 0.6228], ["O", 0.202, 0.9546, 0.7886], ["O", 0.3755, 0.8129, 0.8912], ["P", 0.4298, 0.1623, 0.7124], ["O", 0.2624, 0.8375, 0.6971], ["O", 0.6701, 0.862, 0.9447], ["O", 0.1543, 0.659, 0.953], ["Hf", 0.2389, 0.9538, 0.8596], ["O", 0.7225, 0.9587, 0.5041], ["O", 0.2844, 0.1149, 0.6949], ["Hf", 0.1888, 0.9532, 0.6415], ["Hf", 0.0625, 0.5236, 0.7209], ["O", 0.2454, 0.7487, 0.4777], ["O", 0.9399, 0.6325, 0.6761], ["Hf", 0.0004, 0.6364, 0.8235], ["O", 0.4597, 0.1508, 0.4772], ["O", 0.396, 0.9096, 0.6246], ["O", 0.6496, 0.3197, 0.8601], ["Hf", 0.5593, 0.9002, 0.8885], ["O", 0.104, 0.5016, 0.5518], ["O", 0.4466, 0.5296, 0.8843], ["O", 0.7435, 0.8265, 0.5979], ["O", 0.1952, 0.2273, 0.8191], ["O", 0.3546, 0.9431, 0.9761], ["O", 0.4306, 0.1459, 0.7647], ["O", 0.4298, 0.5146, 0.4959], ["O", 0.1738, 0.1391, 0.6111], ["Hf", 0.3034, 0.7828, 0.7593], ["O", 0.1438, 0.7596, 0.8578], ["O", 0.8271, 0.5349, 0.8491], ["O", 0.9768, 0.9615, 0.5098], ["O", 0.4794, 0.8356, 0.7848], ["O", 0.0351, 0.0233, 0.6998], ["Hf", 0.7913, 0.3091, 0.6083], ["Hf", 0.5737, 0.4766, 0.7271], ["O", 0.2601, 0.3323, 0.506], ["O", 0.6372, 0.0878, 0.973], ["O", 0.7446, 0.249, 0.4769], ["Hf", 0.8303, 0.3422, 0.813], ["O", 0.8444, 0.5327, 0.5968], ["O", 0.302, 0.3465, 0.5951], ["O", 0.1396, 0.4948, 0.8564], ["Hf", 0.4463, 0.4374, 0.5587], ["Hf", 0.1115, 0.2982, 0.5562], ["O", 0.1962, 0.417, 0.9387], ["O", 0.7211, 0.6054, 0.9456], ["O", 0.1259, 0.3238, 0.7213], ["O", 0.6402, 0.3261, 0.7723], ["O", 0.1677, 0.7601, 0.6156], ["O", 0.146, 0.6444, 0.7677], ["O", 0.8584, 0.1845, 0.665], ["O", 0.2054, 0.5297, 0.6626], ["O", 0.6209, 0.3558, 0.5753], ["Hf", 0.686, 0.793, 0.7943], ["O", 0.5426, 0.0825, 0.6893], ["O", 0.6623, 0.003, 0.8317], ["O", 0.6372, 0.7299, 0.8581], ["O", 0.6763, 0.5562, 0.4777], ["O", 0.9504, 0.1513, 0.9749], ["Hf", 0.2607, 0.6109, 0.8973], ["O", 0.4064, 0.6095, 0.7201], ["O", 0.7839, 0.9421, 0.6848], ["Hf", 0.1239, 0.2837, 0.8813], ["O", 0.0383, 0.8749, 0.9741], ["O", 0.6837, 0.4691, 0.6697], ["O", 0.2635, 0.2141, 0.9748], ["O", 0.4278, 0.0676, 0.8668], ["Hf", 0.599, 0.9449, 0.6373], ["O", 0.8882, 0.7895, 0.8005]]}, "definitions": "The barrier for holes is the channel's valence edge less the insulator's, and that for electrons is the insulator's conduction edge less the channel's. By our own rule, the glass's valence edge passes over one filled level for every 20 anions, which in oxides usually puts it 0.2 to 0.7 eV under the highest, and with nitrogen can put it further. Its conduction edge passes over up to as many empty levels that are spread over fewer than ten atoms.", "run_times": ["r²SCAN and HSE06 on the channel's crystal in our DFT code (8 atoms): 9 s on 16 vCPUs (AMD EPYC).", "melt, quench and vibrations of the glass with PET-MAD, 6 runs (110 atoms): 2,249 to 2,726 s each on 4 vCPUs (AMD EPYC).", "r²SCAN relaxation of the glass in our DFT code, 6 runs (110 atoms): 255 to 842 s each on 16 vCPUs (AMD EPYC).", "levels of the glass in our DFT code, once with HSE06 and twice with dielectric-dependent PBE0, 6 runs (110 atoms): 584 to 987 s each on 16 vCPUs (AMD EPYC, Intel Xeon).", "melt and quench of the insulator on the channel with PET-MAD, 10 runs (226 atoms): 1,140 to 4,640 s each on 16 vCPUs (AMD EPYC).", "r²SCAN relaxation of the stack in our DFT code, 10 runs (226 atoms): 101 to 424 s each on 16 vCPUs (AMD EPYC, Intel Xeon)."]}